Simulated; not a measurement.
{"formula": "VOBr", "space_group": "Pmmn", "property": "lattice thermal conductivity", "of": {"temperature_K": 300}, "method": {"name": "the phonons' Boltzmann equation with three-phonon, four-phonon and isotope scattering but none by spins, and wave-like tunnelling between branches, on forces from r²SCAN+U+rVV10", "program": "The DFT code, phono3py 4.13 and FourPhonon 1.3, with our own scripts for the force constants", "known_error": "In our test of r²SCAN+rVV10 near 300 K on 14 crystals of layers or chains, and none of molecules, it was typically a factor of 1.4 from the measured value, and mostly too high. None of those was a metal or a magnet, or held hydrogen."}, "notes": ["The conductivity is a mean over directions, for the perfect lattice as it is at 0 K, whether or not that survives to this temperature.", "The force constants were fitted to the forces in 76 randomly displaced supercells, with Born charges found by perturbation theory with PBEsol+U, on the crystal as relaxed in that, with a U of 2.4 eV on V.", "Across weak bonds the value is the least sure: in three layered crystals, other random supercells moved it by 11 to 24%, and the ratio of the best direction to the worst by up to 37%.", "The strongest bonds set the cubic forces' share, which says little of a loosely held atom.", "The carriers' medians are weighted by the heat that each mode carries, and that of the free path needn't be the product of the other two. These medians follow whichever modes still carry the heat, so more scattering can raise them.", "The carriers' speed along a direction is only its part that way, and the figures that name no direction are of the mean.", "Branches are counted from the lowest at each wavevector.", "The phonons' mesh has 2,023 wavevectors, and a listed mode's share of the heat is that of all its equivalent wavevectors together. The modes nearest Γ also stand for the longer waves that the mesh misses, so their shares, and those of the lowest frequencies, depend on the mesh. The four-phonon rates are sampled at random, so the lifetime and share of a mode that is scattered mostly that way can be far off.", "Tunnelling between branches is in the conductivity, and is left out of the shares of the heat and of the medians.", "The grains' walls are taken to scatter every phonon. The values by axis within one grain include tunnelling.", "The crystal is taken as perfectly ordered, and any mixing of its elements on one kind of site, as in a solid solution, would usually lower the conductivity, and greatly if their masses differ widely.", "The heat capacity and the diffusivity too are the vibrations' alone.", "Wavevectors q are in the reciprocal axes of the conventional cell.", "The remaining notes are on the crystal's structure and ground state.", "In our tests on oxides, the gap in r²SCAN with a U missed measured ones by 0.5 eV on average, and was about as often too wide as too narrow.", "r²SCAN+U+rVV10 can choose the wrong magnetic order, or give one to a crystal that really has none."], "caution": "Some of these results are doubtful; see the notes after them.", "values": {"conductivity_W_per_m_K": 10, "conductivity_by_axis_W_per_m_K": {"a": 14, "b": 16, "c": 1.3}, "isotopically_pure_conductivity_W_per_m_K": 11, "conductivity_in_100_nm_grains_W_per_m_K": 7.0, "conductivity_by_axis_within_one_100_nm_grain_W_per_m_K": {"a": 10, "b": 10, "c": 0.59}, "frequency_below_which_heat_is_carried_in_100_nm_grains_cm-1": {"50%": 111, "90%": 405}, "percent_of_heat_by_the_lowest_three_branches_in_100_nm_grains": 40, "lattice_thermal_diffusivity_mm2_per_s": 5.4, "isochoric_heat_capacity_MJ_per_m3_K": 1.93, "heat_carriers": {"median_free_path_nm": 21, "median_speed_km_per_s": 2.8, "median_lifetime_ps": 7.9, "percent_of_heat_capacity_that_carries_half_the_heat": 3.8}, "heat_carriers_along_the_best_direction": {"median_speed_km_per_s": 2.5, "median_lifetime_ps": 8.8, "percent_of_heat_capacity_that_carries_half_the_heat": 2.1}, "heat_carriers_along_the_worst_direction": {"median_speed_km_per_s": 1.5, "median_lifetime_ps": 61, "percent_of_heat_capacity_that_carries_half_the_heat": 0.09}, "frequency_below_which_heat_is_carried_cm-1": {"50%": 68, "90%": 334}, "percent_of_heat_by_frequency_cm-1": {"0 to 50": 41, "50 to 100": 19, "100 to 150": 15, "150 to 200": 5, "200 to 250": 5, "250 to 300": 3, "300 to 350": 2, "350 to 400": 2, "400 to 450": 2, "over 450": 5}, "percent_of_heat_by_branch": {"1": 13, "2": 23, "3": 21, "4": 8, "5": 7, "6": 4, "7 to 18": 24}, "modes_that_carry_the_most_heat": [{"branch": 2, "at": "q = (0, 1/17, 0)", "equivalent_wavevectors": 2, "frequency_cm-1": 17, "speed_km_per_s": 3.2, "lifetime_ps": 780, "percent_of_heat": 5.2}, {"branch": 3, "at": "q = (1/17, 0, 1/7)", "equivalent_wavevectors": 4, "frequency_cm-1": 34, "speed_km_per_s": 5.2, "lifetime_ps": 72, "percent_of_heat": 2.4}, {"branch": 2, "at": "q = (1/17, 0, 0)", "equivalent_wavevectors": 2, "frequency_cm-1": 20, "speed_km_per_s": 3.0, "lifetime_ps": 330, "percent_of_heat": 2.2}, {"branch": 3, "at": "q = (1/17, 0, 0)", "equivalent_wavevectors": 2, "frequency_cm-1": 32, "speed_km_per_s": 5.5, "lifetime_ps": 96, "percent_of_heat": 2.2}, {"branch": 2, "at": "q = (0, 1/17, 1/7)", "equivalent_wavevectors": 4, "frequency_cm-1": 20, "speed_km_per_s": 2.9, "lifetime_ps": 160, "percent_of_heat": 1.6}, {"branch": 2, "at": "q = (1/17, 0, 1/7)", "equivalent_wavevectors": 4, "frequency_cm-1": 21, "speed_km_per_s": 2.8, "lifetime_ps": 140, "percent_of_heat": 1.4}, {"branch": 3, "at": "q = (1/17, 1/17, 1/7)", "equivalent_wavevectors": 8, "frequency_cm-1": 42, "speed_km_per_s": 4.1, "lifetime_ps": 38, "percent_of_heat": 1.3}, {"branch": 3, "at": "q = (0, 1/17, 1/7)", "equivalent_wavevectors": 4, "frequency_cm-1": 31, "speed_km_per_s": 4.7, "lifetime_ps": 44, "percent_of_heat": 1.1}], "heat_capacity_weighted_anharmonic_linewidth_percent_of_frequency": 1.5, "cubic_forces_at_classical_thermal_displacements_percent_of_harmonic": 16, "four_phonon_percent_of_heat_carrying_phonons_scattering": 19, "tunnelling_percent_of_conductivity": 1}, "structure": {"origin_choice": 2, "cell": {"a": 3.418, "b": 3.759, "c": 8.42}, "sites": [["V", "2a", 0.25, 0.25, 0.1069], ["O", "2b", 0.25, 0.75, 0.0401], ["Br", "2b", 0.25, 0.75, 0.6731]], "relaxed_in": "r²SCAN+U+rVV10 (U = 1 eV on V)", "starting_structure": "a measured one from the Crystallography Open Database"}, "ground_state": {"method": "r²SCAN+U+rVV10", "program": "dft", "energy_above_hull_meV_per_atom": 0, "magnetic_order": "antiferromagnetic"}, "notes_on_the_results": {"notes": ["The forces are those of the antiferromagnetic state that was calculated, at 0 K. Its spins or orbitals then have less symmetry than the crystal, so the fit averages the force constants over their domains, and misses the harmonic forces by 3.0%. Heat that the spins carry is left out, and so is their scattering of phonons. That scattering would lower the lattice's part, above all where the spins are disordered. In our test at 300 K, MnF₂, MnO and MnTe, and NiO and Fe₂O₃ with a U, came out at 0.7 to 1.4 times their measured conductivities, but Cr₂O₃ at 3.4 times.", "The conductivity would be 43% higher without four-phonon scattering, and 4% lower in the relaxation-time approximation. The rise without four-phonon scattering is more than those collisions' share suggests, partly since it rests on modes with little other scattering, which are sampled coarsely.", "Our own correction for the longest sound waves, which phono3py's mesh samples poorly, gives 9% of the conductivity.", "By the fitted force constants, the lowest optical mode at Γ is 57 cm⁻¹, moving the atoms mostly along b, with 100% of its kinetic energy on Br; and the lowest mode of the waves that double the cell, at q = (0, 0, 1/2), is 22 cm⁻¹, moving the atoms mostly along b, with 47% of its kinetic energy on Br, 40% on V and 13% on O. Under 40 cm⁻¹ the fit can be off by tens of cm⁻¹, and can hide a weak instability. A mode can be low because its atoms are heavy, so these shares needn't show which atom is held most loosely.", "A separate calculation of its harmonic spectrum, by frozen waves, found no imaginary mode at its own wavevectors.", "The remaining notes are on the crystal's structure and ground state.", "In its magnetic order, a distortion strains the crystal by up to 0.4%, which is averaged out in the structure that is given."]}, "run_times": {"this_property": ["Drawing of randomly displaced supercells: 2 s on 4 vCPUs (AMD EPYC).", "r²SCAN+U+rVV10 single point, 80 runs (spin-polarised): from 14 s (36 atoms, 12 k-points) to 1.7 min (60 atoms, 12 k-points) on 16 vCPUs (AMD EPYC), summing to 52 min.", "PBEsol+U single point, 4 runs (12 atoms, spin-polarised): from 7 s (36 k-points, light settings) to 11 s (48 k-points) on 4 vCPUs (AMD EPYC), summing to 37 s.", "PBEsol+U search for the lowest filling of the orbitals, 2 runs (12 atoms, 12 k-points, spin-polarised, light settings): 4 to 15 s each on 4 vCPUs (AMD EPYC).", "PBEsol+U relaxation, 2 runs (12 atoms, spin-polarised): 13 s (48 k-points, 8 steps) and 13 s (180 k-points, 2 steps) on 16 vCPUs (AMD EPYC).", "PBEsol+U single point with band energies, 2 runs (12 atoms, 180 k-points, spin-polarised): 9 s (bands at 30 k-points) and 15 s (bands at 102 k-points) on 16 vCPUs (AMD EPYC).", "PBEsol+U DFPT permittivity and Born charges with their ground state (12 atoms, 96 k-points, further k-points of its own for the field's response, spin-polarised): 53 s on 16 vCPUs (AMD EPYC).", "phono3py and FourPhonon, phonon Boltzmann transport with three-phonon scattering and randomly sampled four-phonon processes, after a fit of force constants to given forces (6 atoms, 2,023 three-phonon q-points): 4.3 min on 16 vCPUs (AMD EPYC).", "Together these used 16 vCPU-hours."]}}